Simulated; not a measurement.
{"series": "Core levels of the products of the adsorption of oxidants on bare Mo(110)", "what_changes": "the oxidant", "about": "These values are gathered from the members' own records, and the series may have further members that aren't given here. A pair of members is compared in the methods that have both. The methods disagree on it if two put it in opposite orders, each by more than any stated margin, and it's otherwise too close to tell if one is within that margin. Signs are counted likewise. A percentage is null where the mean size is within the margin. Agreement between methods doesn't show that they're right.", "quantities": [{"quantity": "O 1s binding energy from the Fermi level, in eV", "methods_and_checks": ["Plane-wave PAW DFT in VASP 6.6.1, as the difference of total energies with and without a core hole, corrected on a surface for the hole's periodic images. Each functional takes the same structure, which r²SCAN+rVV10 in our DFT code relaxed, mostly from a learned potential's proposal. Each element's binding energies are tied to one measured line, so the functionals' agreement on their size shows little, and it's their changes between members that test them. The runs have a frozen core, and on our test molecules r²SCAN's 2p shifts of Al, Si, P and S were on average 6 to 7% larger than all-electron PySCF's, by up to 0.6 eV, and some metals' were off by as large a share or more. A small shift whose initial- and final-state parts nearly cancel can be off by a larger one. A member with unlike atoms of an element gives the sort that its note names. Unless the quantity names an element, that atom can be of another element from one member to the next, as the one that binds comes first. Outside metals each face has its own zero, its vacuum level, so a change of binding energy between faces includes that of their potentials, and spectra wouldn't show it as it stands. Members can differ in their site and coverage, and their own records have the known errors."], "members": [{"member": "H2O", "note": "1s of O in OH, bonded to H, and to 3 Mo of the surface", "r²SCAN": 532.39, "RPBE": 532.35, "PBEsol": 532.51}, {"member": "H2O2", "note": "1s of O in OH, bonded to H, and to 3 Mo of the surface", "r²SCAN": 532.39, "RPBE": 532.35, "PBEsol": 532.5}, {"member": "N2O", "note": "1s of O, bonded to 3 Mo of the surface", "r²SCAN": 530.21, "RPBE": 530.29, "PBEsol": 530.49}, {"member": "CO2", "note": "1s of O, bonded to 3 Mo of the surface", "r²SCAN": 530.27, "RPBE": 530.34, "PBEsol": 530.54}], "agreement": {"margin": 0.1, "all methods": {"on_each_member's_sign": {"agree": 4, "disagree": 0}, "on_each_pair's_order": {"agree": 4, "disagree": 0, "too_close_to_tell": 2}}, "RPBE against r²SCAN": {"on_each_member's_sign": {"agree": 4, "disagree": 0}, "on_each_pair's_order": {"agree": 4, "disagree": 0, "too_close_to_tell": 2}, "mean_difference": 0.0175, "mean_absolute_difference_as_percent_of_the_mean_size": 0.0, "mean_absolute_difference_in_changes_between_members_as_percent_of_their_mean_size": 5.4}, "PBEsol against r²SCAN": {"on_each_member's_sign": {"agree": 4, "disagree": 0}, "on_each_pair's_order": {"agree": 4, "disagree": 0, "too_close_to_tell": 2}, "mean_difference": 0.195, "mean_absolute_difference_as_percent_of_the_mean_size": 0.0, "mean_absolute_difference_in_changes_between_members_as_percent_of_their_mean_size": 7.6}}}, {"quantity": "shift of the named atom's line from the free molecule's, in eV", "methods_and_checks": ["Plane-wave PAW DFT in VASP 6.6.1, as the difference of total energies with and without a core hole, corrected on a surface for the hole's periodic images. Each functional takes the same structure, which r²SCAN+rVV10 in our DFT code relaxed, mostly from a learned potential's proposal. Each element's binding energies are tied to one measured line, so the functionals' agreement on their size shows little, and it's their changes between members that test them. The runs have a frozen core, and on our test molecules r²SCAN's 2p shifts of Al, Si, P and S were on average 6 to 7% larger than all-electron PySCF's, by up to 0.6 eV, and some metals' were off by as large a share or more. A small shift whose initial- and final-state parts nearly cancel can be off by a larger one. A member with unlike atoms of an element gives the sort that its note names. Unless the quantity names an element, that atom can be of another element from one member to the next, as the one that binds comes first. Outside metals each face has its own zero, its vacuum level, so a change of binding energy between faces includes that of their potentials, and spectra wouldn't show it as it stands. Members can differ in their site and coverage, and their own records have the known errors."], "members": [{"member": "H2O", "note": "1s of O in OH, bonded to H, and to 3 Mo of the surface; counted from free H2O's O bonded to 2 H", "r²SCAN": -2.88, "RPBE": -3.1, "PBEsol": -2.65}, {"member": "H2O2", "note": "1s of O in OH, bonded to H, and to 3 Mo of the surface; counted from free H2O2's O bonded to H and O", "r²SCAN": -3.86, "RPBE": -4.05, "PBEsol": -3.73}, {"member": "N2O", "note": "1s of O, bonded to 3 Mo of the surface; counted from free N2O's O bonded to N", "r²SCAN": -6.96, "RPBE": -6.91, "PBEsol": -6.59}, {"member": "CO2", "note": "1s of O, bonded to 3 Mo of the surface; counted from free CO2's O bonded to C", "r²SCAN": -6.54, "RPBE": -6.47, "PBEsol": -6.14}], "agreement": {"margin": 0.1, "all methods": {"on_each_member's_sign": {"agree": 4, "disagree": 0}, "on_each_pair's_order": {"agree": 6, "disagree": 0}}, "RPBE against r²SCAN": {"on_each_member's_sign": {"agree": 4, "disagree": 0}, "on_each_pair's_order": {"agree": 6, "disagree": 0}, "mean_difference": -0.0725, "mean_absolute_difference_as_percent_of_the_mean_size": 2.6, "mean_absolute_difference_in_changes_between_members_as_percent_of_their_mean_size": 7.4}, "PBEsol against r²SCAN": {"on_each_member's_sign": {"agree": 4, "disagree": 0}, "on_each_pair's_order": {"agree": 6, "disagree": 0}, "mean_difference": 0.283, "mean_absolute_difference_as_percent_of_the_mean_size": 5.6, "mean_absolute_difference_in_changes_between_members_as_percent_of_their_mean_size": 6.4}}}, {"quantity": "shift from the substrate's own line, of a surface atom that the species has changed, in eV", "methods_and_checks": ["Plane-wave PAW DFT in VASP 6.6.1, as the difference of total energies with and without a core hole, corrected on a surface for the hole's periodic images. Each functional takes the same structure, which r²SCAN+rVV10 in our DFT code relaxed, mostly from a learned potential's proposal. Each element's binding energies are tied to one measured line, so the functionals' agreement on their size shows little, and it's their changes between members that test them. The runs have a frozen core, and on our test molecules r²SCAN's 2p shifts of Al, Si, P and S were on average 6 to 7% larger than all-electron PySCF's, by up to 0.6 eV, and some metals' were off by as large a share or more. A small shift whose initial- and final-state parts nearly cancel can be off by a larger one. A member with unlike atoms of an element gives the sort that its note names. Unless the quantity names an element, that atom can be of another element from one member to the next, as the one that binds comes first. Outside metals each face has its own zero, its vacuum level, so a change of binding energy between faces includes that of their potentials, and spectra wouldn't show it as it stands. Members can differ in their site and coverage, and their own records have the known errors."], "members": [{"member": "H2O", "note": "3d5/2 of surface Mo bonded to 10 Mo, and to O of the species", "r²SCAN": -0.08, "RPBE": -0.1, "PBEsol": -0.09}, {"member": "H2O2", "note": "3d5/2 of surface Mo bonded to 10 Mo, and to O of the species", "r²SCAN": -0.06, "RPBE": -0.09, "PBEsol": -0.08}, {"member": "N2O", "note": "3d5/2 of surface Mo bonded to 10 Mo, and to O of the species", "r²SCAN": -0.06, "RPBE": -0.08, "PBEsol": -0.09}, {"member": "CO2", "note": "3d5/2 of surface Mo bonded to 10 Mo, and to C of the species", "r²SCAN": -0.13, "RPBE": -0.16, "PBEsol": -0.17}], "agreement": {"margin": 0.1, "all methods": {"on_each_member's_sign": {"agree": 1, "disagree": 0, "too_close_to_tell": 3}, "on_each_pair's_order": {"agree": 0, "disagree": 0, "too_close_to_tell": 6}}, "RPBE against r²SCAN": {"on_each_member's_sign": {"agree": 1, "disagree": 0, "too_close_to_tell": 3}, "on_each_pair's_order": {"agree": 0, "disagree": 0, "too_close_to_tell": 6}, "mean_difference": -0.025, "mean_absolute_difference_as_percent_of_the_mean_size": null, "mean_absolute_difference_in_changes_between_members_as_percent_of_their_mean_size": null}, "PBEsol against r²SCAN": {"on_each_member's_sign": {"agree": 1, "disagree": 0, "too_close_to_tell": 3}, "on_each_pair's_order": {"agree": 0, "disagree": 0, "too_close_to_tell": 6}, "mean_difference": -0.025, "mean_absolute_difference_as_percent_of_the_mean_size": null, "mean_absolute_difference_in_changes_between_members_as_percent_of_their_mean_size": null}}}]}